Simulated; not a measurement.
{"title": "Selective deposition: H₂ [hydrogen] on what Ru(EtCp)(NC₄H₄) [(ethylcyclopentadienyl)(pyrrolyl)ruthenium] leaves on hydroxylated monoclinic ZrO₂(-111), with 4.5 bridging OH per nm²", "notation": "A star marks what is bound to the surface. EtCp is ethylcyclopentadienyl and NC₄H₄ is pyrrolyl. Where an atom is called the face's, it may be the fragment's.", "series": [{"series": "Selective deposition: H₂ [hydrogen] on what Ru(EtCp)(NC₄H₄) [(ethylcyclopentadienyl)(pyrrolyl)ruthenium] leaves on each surface", "what_changes": "the surface"}, {"series": "Selective deposition: H₂ [hydrogen] on what each precursor leaves on hydroxylated monoclinic ZrO₂(-111), with 4.5 bridging OH per nm²", "what_changes": "the precursor"}, {"series": "Selective deposition: each co-reactant on what Ru(EtCp)(NC₄H₄) [(ethylcyclopentadienyl)(pyrrolyl)ruthenium] leaves on hydroxylated monoclinic ZrO₂(-111), with 4.5 bridging OH per nm²", "what_changes": "the co-reactant"}], "method": {"slab": "The slab was cut from the bulk crystal, with 3 trilayers, of which the lowest is held. Water was split on it, at places that were sought with the learned potential PET-MAD and ranked in r²SCAN+rVV10. Its back has the same ending, which is held too. It carries the product of the fastest first reaction that was found, O–H* + Ru(EtCp)(NC₄H₄) → O–Ru(EtCp)* + pyrrole. For this record DFT relaxed all but the 45 held atoms of the slab's 142 (RuZr₃₆C₇H₂₀O₇₈), in a periodic cell of 11.97 by 12.18 Å at 114° (1.33 nm²) that is 30 Å high.", "dft": "Plane-wave PAW DFT, with a cutoff of 540 eV (around which the plane waves fade out), the Γ point alone, Gaussian smearing of 0.01 eV and a dipole correction. Each gas is one molecule in a box, at the same cutoff. Structures were converged on r²SCAN+rVV10's own forces, to 0.03 eV/Å unless a doubt says otherwise, by our optimiser, in which a learned potential only chooses the next point. Each energy is then a single point with a search for lower electronic states, magnetic ones included. The values in HSE06-D3(BJ), optB88-vdW, rev-vdW-DF2 and ωB97M-V are such single points on r²SCAN+rVV10's structures, and not those methods' own minima or saddles.", "search_for_poses": "The bound state is the lowest unreacted one that the searches for reactions met, so only places near the reacting sites were tried.", "search_for_reactions": "The sorts of reaction were chosen by rule, from the molecule's groups and the face's sites. Each was searched with the potential PET-MAD (PET-MAD-S 1.6, learned from r²SCAN without spin), with D3(BJ) added, from many docked starts at a few sites of each kind, by climbing from half-made bonds and by driving them. A second search with a learned potential proposed further paths. DFT followed the likeliest paths of the likeliest sorts, going by their tops and by how firmly their products are held. A product is its own path's, and a lower one may lie at another site. A saddle has a negative curvature in DFT, and was followed down on both sides. No barrier was searched for between the gas, the bound state and a path's own start. A lower path, or another reaction altogether, may exist.", "warnings": "The optimiser's points go through the program's interface for dynamics, which can warn of a trajectory's energy whenever the search jumps to an unrelated structure. A real change of electronic state at a given structure shows against its single point, and is then listed as a doubt.", "states": "All of these are r²SCAN+rVV10's, unless a key names another method. An atom's number is its place in the cell, and a bonded neighbour is any atom within about 1.3 times the sum of the covalent radii, which at a saddle can be a mere contact. Energies count from the surface before the step, with any arriving gas far away. An imaginary wavenumber is from DFT's curvature along a direction that the optimiser's model gave, so its size is a lower limit. A slab's gap and edges are those of the whole thin slab at its k-points, surface states and underside included, so they aren't the material's own. Where a molecule has no bound empty level, its LUMO is a state of its box. The dipole is the whole cell's, and is positive where its positive end is on top. Lists of vibrations hold the other atoms still, and so can give a smaller imaginary one. Positions are those of the molecule and the atoms that hold it, with the vacuum along +z."}, "known_errors": ["This method's transition states missed our check against measurements: r²SCAN+rVV10 put 18 of 19, mostly of small molecules on silicon and metals, lower against the gas than experiments do, and was off by 0.38 eV on average (76% of their mean size, or 3.7 decades in a rate at 250 °C), and rev-vdW-DF2 by 0.30 eV (59%). A second check judged r²SCAN+rVV10's mean errors by pass marks that we fixed beforehand. Its measurements are mostly of small molecules, and its desorptions mostly of weakly bound ones, near 200 K. The 55 free-energy barriers to desorption from metals were 22% off, mostly too high, which passes, but is no better than guessing one value for all (rev-vdW-DF2 was 30% off, mostly too low, and misses). Without Au and Ag r²SCAN+rVV10's error is 32%, which would miss. The 31 on bare oxides and graphite were 18% off, which passes (rev-vdW-DF2 was 29% off, and misses). The 20 prefactors of desorption were 1.5 decades off, mostly too high, which only just passes, but is no better than guessing one value for all. The 16 free-energy barriers to a first reaction on metals were 26% off, mostly too low, which misses (rev-vdW-DF2 was 26% off, mostly too low, and misses). The 14 free-energy barriers to a layer's decomposition on metals were 51% off, mostly too high, which misses, and is no better than guessing one value for all (rev-vdW-DF2 was 50% off, and misses). The worst was four times too high, in a perfect layer that left its fragments no free site, and 3 more layers gave no value. The 10 chances that a precursor reacts at a collision were 4.2 decades off, too high in 8, which misses, and is no better than guessing one value for all (rev-vdW-DF2 was 4.0 decades off, too high in 8, and misses). About half of those references are our estimates from the dose that saturates a face, whereas the calculation is for its best site. The 12 chances that H₂ or CH₄ reacts at a collision with a metal were 1.6 decades off, too high in 12, which passes (rev-vdW-DF2 was 1.0 decades off, too high in 10, and passes). The 43 full layers' densities were 27% off, which misses. On metals the outcome was right for 42 of 43 molecules that react on heating, and 18 of 27 that leave whole, which misses. Another 5 of its slowest cases hadn't ended. No rate was checked for a precursor of Mo, Ru or Hf, on a native oxide, or for any precursor on a layer.", "In r²SCAN+rVV10, 39 bound states moved by 0.02 eV on average (1% of the binding), and by 0.2 eV at most. The tops of 34 fastest reactions moved by 0.11 eV (11% of the barrier): four were lower by 0.1 to 0.5 eV, and three were higher, the worst by 0.8 and 1.2 eV. Once a slower reaction's top fell by 0.5 eV, which made it the fastest. Both searches share their potentials and their rules for sites, so they can miss the same path.", "Outside the rates, energies are electronic ones, extrapolated to no smearing, with no zero-point, thermal or entropy terms and no spin–orbit coupling. They hold for this slab and coverage, and the slab's size wasn't varied for this case.", "The face is one ideal slab, without steps, defects or impurities other than any that its description names, and it carries one such molecule in each cell.", "These are calculated steps on ideal slabs, and no forecast of whether or where a film grows, even where the methods agree. A rule that we built on such steps called 22 of 50 published cases of selective deposition rightly (44%), where always saying “no selectivity” gets 25."], "doubts": ["The fragment is taken as given. By r²SCAN+rVV10 at 250 °C and 10 Pa it forms at 10^-0.4 s⁻¹ for each site. That first reaction has doubts of its own."], "binding": {"value": {"quantity": "adsorption energy, which is negative where it binds. With its sign turned it's the barrier to desorption, if none lies in the way of adsorption", "eV": {"r²SCAN+rVV10": -0.2, "HSE06-D3(BJ)": -0.2, "optB88-vdW": -0.19, "rev-vdW-DF2": -0.17, "ωB97M-V": -0.21}, "agreement": "The slab's 5 methods with dispersion agree on the sign, and span 0.04 eV, or 20% of r²SCAN+rVV10's value."}, "held_by": "no bond or hydrogen bond, going by distances", "shortest_distances_Å": {"its H to the face's Zr": 2.68}, "states": {"the surface alone": {"bonded_neighbours_Å": {"Zr101": "O80 1.97, O106 2.06, O95 2.10, O112 2.11, O110 2.17, O90 2.27"}, "bader_charges_e": {"Zr101": 2.64}, "gap_eV": {"r²SCAN+rVV10": 1.99, "HSE06-D3(BJ)": 3.21}, "band_edges_from_the_vacuum_eV": {"r²SCAN+rVV10": {"highest_filled": -4.57, "lowest_empty": -2.58}, "HSE06-D3(BJ)": {"highest_filled": -5.3, "lowest_empty": -2.09}}, "dipole_e_Å": 0.13}, "the free molecule": {"bonded_neighbours_Å": {"H143": "H144 0.74", "H144": "H143 0.74"}, "bader_charges_e": {"H143": 0.0, "H144": 0.0}, "homo_lumo_gap_eV": {"r²SCAN+rVV10": 10.91, "HSE06-D3(BJ)": 11.49}}, "the bound molecule": {"bonded_neighbours_Å": {"Zr101": "O80 1.98, O106 2.06, O95 2.10, O112 2.11, O110 2.17, O90 2.28", "H143": "H144 0.75", "H144": "H143 0.75"}, "bader_charges_e": {"Zr101": 2.64, "H143": -0.05, "H144": 0.05, "sum over the atoms from the gas": 0.0}, "gap_eV": {"r²SCAN+rVV10": 2.01, "HSE06-D3(BJ)": 3.23}, "dipole_e_Å": 0.14}}, "vibrations": {"method": "r²SCAN+rVV10, harmonic, with imaginary wavenumbers written as negative", "moving_atoms": "H2", "zero_point_energy_less_the_reactants_eV": 0.1, "wavenumbers_per_cm": [4233, 676, 424, 299, 204, 200]}, "positions_Å": "O80 4.54 2.91 12.42; O90 2.45 3.75 13.69; O95 6.56 3.89 14.32; Zr101 4.56 3.25 14.38; O106 4.18 5.23 14.78; O110 5.72 1.44 14.67; O112 3.28 1.76 15.14; H143 5.02 3.51 17.00; H144 5.67 3.16 16.84"}, "reactions": [{"sort": "scission of its H–H bond across the fragment's bond to the face", "equation": "Ru(EtCp)* + H₂ → RuH(EtCp)* + H*, with that H on an atom that held the fragment", "reacting_bonds": {"where_the_path's_search_began": "with its hydrogen going to an O atom bonded to one Ru and one Zr", "bonds_to_form": ["H144–O119", "Ru126–H143"], "bonds_to_break": ["H143–H144"], "bonds_free_to_break_or_stay": ["Ru126–O119"]}, "outcome": "Two saddles were found on the path.", "doubts": ["Some of these results are doubtful; see the notes after them."], "values": [{"quantity": "barrier, from the bound molecule to the highest saddle", "eV": {"r²SCAN+rVV10": 0.62, "HSE06-D3(BJ)": 0.55, "optB88-vdW": 0.73, "rev-vdW-DF2": 0.67, "ωB97M-V": 0.61}, "agreement": "The slab's 5 methods with dispersion span 0.18 eV, or 29% of r²SCAN+rVV10's value."}, {"quantity": "energy of the highest saddle, from the reactants apart", "eV": {"r²SCAN+rVV10": 0.42, "HSE06-D3(BJ)": 0.35, "optB88-vdW": 0.55, "rev-vdW-DF2": 0.5, "ωB97M-V": 0.39}, "agreement": "The slab's 5 methods with dispersion agree on the sign, and span 0.20 eV, or 48% of r²SCAN+rVV10's value."}, {"quantity": "reaction energy with all the products on the surface, from the reactants apart", "eV": {"r²SCAN+rVV10": -0.87, "HSE06-D3(BJ)": -1.07, "optB88-vdW": -0.66, "rev-vdW-DF2": -0.69, "ωB97M-V": -1.13}, "agreement": "The slab's 5 methods with dispersion agree on the sign, and span 0.47 eV, or 54% of r²SCAN+rVV10's value."}], "states": [{"state": "the path's start", "is": "a minimum", "energy_eV": -0.01, "lengths_Å": {"H144–O119": 3.35, "Ru126–H143": 2.75, "H143–H144": 0.75, "Ru126–O119": 1.95}}, {"state": "saddle 1", "is": "a saddle", "energy_eV": 0.24, "lengths_Å": {"H144–O119": 2.53, "Ru126–H143": 2.11, "H143–H144": 0.77, "Ru126–O119": 2.03}, "angles_deg": {"H143–H144–O119": 118, "Ru126–O119–H144": 58, "H144–H143–Ru126": 91, "O119–Ru126–H143": 92}, "imaginary_wavenumber_per_cm": 275, "bonded_neighbours_Å": {"O119": "Zr97 1.94, Ru126 2.03", "Ru126": "O119 2.03, O107 2.15, C132 2.10, C131 2.12, C133 2.14, C128 2.14, C127 2.20", "H143": "H144 0.77", "H144": "H143 0.77"}, "bader_charges_e": {"O119": -1.18, "Ru126": 0.81, "H143": -0.04, "H144": 0.03, "sum over the atoms from the gas": -0.01}, "gap_eV": {"r²SCAN+rVV10": 2.45, "HSE06-D3(BJ)": 3.72}, "dipole_e_Å": 0.22}, {"state": "intermediate 1", "is": "a minimum", "energy_eV": -0.14, "lengths_Å": {"H144–O119": 2.32, "Ru126–H143": 1.6, "H143–H144": 1.7, "Ru126–O119": 2.02}, "bonded_neighbours_Å": {"O119": "Zr97 1.95, Ru126 2.02", "Ru126": "H144 1.58, H143 1.60, O119 2.02, O107 2.12, C128 2.14, C131 2.16, C127 2.22, C132 2.31, C133 2.38", "H143": "Ru126 1.60, Zr103 2.27", "H144": "Ru126 1.58"}, "bader_charges_e": {"O119": -1.13, "Ru126": 0.94, "H143": -0.23, "H144": -0.11, "sum over the atoms from the gas": -0.34}, "gap_eV": {"r²SCAN+rVV10": 2.76, "HSE06-D3(BJ)": 3.94}, "dipole_e_Å": 0.34, "other_bonds_since_the_reactants": "Zr103–H143 and Ru126–H144 formed"}, {"state": "saddle 2", "is": "a saddle", "energy_eV": 0.42, "lengths_Å": {"H144–O119": 1.46, "Ru126–H143": 1.79, "H143–H144": 0.95, "Ru126–O119": 2.16}, "angles_deg": {"H143–H144–O119": 156, "Ru126–O119–H144": 55, "H144–H143–Ru126": 74, "O119–Ru126–H143": 73}, "imaginary_wavenumber_per_cm": 824, "bonded_neighbours_Å": {"O119": "Zr97 1.97, Ru126 2.16", "Ru126": "H144 1.77, H143 1.79, C131 2.13, C128 2.14, C132 2.15, C127 2.17, C133 2.18, O107 2.15, O119 2.16", "H143": "H144 0.95, Ru126 1.79", "H144": "H143 0.95, Ru126 1.77"}, "bader_charges_e": {"O119": -1.16, "Ru126": 0.77, "H143": -0.25, "H144": 0.26, "sum over the atoms from the gas": 0.0}, "gap_eV": {"r²SCAN+rVV10": 2.82, "HSE06-D3(BJ)": 3.87}, "dipole_e_Å": 0.15}, {"state": "the path's end", "is": "a minimum", "energy_eV": -0.87, "lengths_Å": {"H144–O119": 0.96, "Ru126–H143": 1.73, "H143–H144": 2.96, "Ru126–O119": 2.15}, "bonded_neighbours_Å": {"O119": "H144 0.96, Zr97 2.09, Ru126 2.15", "Ru126": "H143 1.73, C131 2.13, C128 2.14, C127 2.16, C132 2.17, C133 2.18, O107 2.14, O119 2.15", "H143": "Ru126 1.73, Zr103 2.17", "H144": "O119 0.96"}, "bader_charges_e": {"O119": -1.23, "Ru126": 0.74, "H143": -0.43, "H144": 0.58, "sum over the atoms from the gas": 0.15}, "gap_eV": {"r²SCAN+rVV10": 2.57, "HSE06-D3(BJ)": 3.62}, "dipole_e_Å": 0.11, "other_bonds_since_the_reactants": "Zr103–H143 formed"}], "vibrations_at_its_top": {"method": "r²SCAN+rVV10, harmonic, with imaginary wavenumbers written as negative", "moving_atoms": "H2O", "zero_point_energy_less_the_reactants_eV": 0.1, "wavenumbers_per_cm": [1972, 1788, 960, 885, 582, 562, 413, 158, -806]}, "positions_Å": {"saddle 2": "Zr97 7.64 2.01 14.42; O119 7.66 1.70 16.36; Ru126 9.65 1.26 17.07; H143 9.43 3.03 17.16; H144 8.58 2.67 16.93", "the path's end": "Zr97 7.67 2.03 14.30; Zr103 10.75 3.61 14.77; O119 7.79 1.86 16.38; Ru126 9.82 1.46 16.99; H143 10.05 3.16 16.77; H144 7.23 2.28 17.04"}, "notes_on_the_results": {"doubts": ["One of the potential's lowest adsorbed complexes reacted as DFT relaxed it, by this step or another, so there may be a way with no barrier."]}}], "other_sorts_that_were_searched": [{"sort": "transfer of its hydrogen to the fragment's EtCp", "equation": "Ru(EtCp)* + H₂ → RuH* + EtCpH", "outcome": "DFT followed it, but its top, its product or its rate was unsound, so its values are left out. As calculated it wasn't clearly faster than those that are given, though it might be."}], "rates": {"about": "Rates are by transition-state theory, from each named method's energies on r²SCAN+rVV10's structures, with a value for each temperature. The spread is the range of the methods' logarithms. rev-vdW-DF2 and optB88-vdW are close kin, so their agreement shows little. Gases are ideal, with their translation, rigid rotation, symmetry number and spin. Calculated vibrations are r²SCAN+rVV10's harmonic ones, of the whole molecule and of the surface's light atoms that it engages. A small imaginary one counts as real, and any under 50 cm⁻¹ is raised to that. Every site is taken to cover 0.2 nm², to match the calculated one, to ignore its neighbours and to trap each molecule that strikes it while it's empty. Desorption follows from that by detailed balance. “At once” marks a constant over kT/h, about 10¹³ s⁻¹, where this theory fails and no spread is given. A reaction's rate is how fast an unreacted site is converted for good, if that were its only reaction. A product can fall back until its by-product leaves, or until a further step uses it up, which is assumed to take a second. Only the time that a site spends unreacted is counted, so a rate can exceed that step's. The rate includes the wait for a molecule, so it can't exceed the collisions, and methods that all reach that limit may still differ on the barrier. Tunnelling, other conformers and a weakly bound molecule's free gliding are left out, so the spread isn't the whole error. These are single steps on an ideal face, and not rates of growth.", "celsius": [150, 250, 350, 450], "gas_pressure_Pa": 10, "log10_collisions_with_a_site_per_second": [5.3, 5.2, 5.2, 5.1], "the_whole_molecule": {"vibrations": "calculated", "entropy_of_adsorption_J_per_mol_K_at_250_C_and_1_bar": -98, "desorption": {"log10_rate_constant_per_second": {"r²SCAN+rVV10": [12.9, "at once", "at once", "at once"], "rev-vdW-DF2": ["at once", "at once", "at once", "at once"], "optB88-vdW": ["at once", "at once", "at once", "at once"], "HSE06-D3(BJ)": [12.9, "at once", "at once", "at once"], "ωB97M-V": [12.8, 13.0, "at once", "at once"]}}, "log10_share_of_sites_taken_if_it_did_not_react": {"r²SCAN+rVV10": [-7.7, -7.9, -8.1, -8.2], "rev-vdW-DF2": [-8.0, -8.2, -8.4, -8.5], "optB88-vdW": [-7.8, -8.1, -8.2, -8.4], "HSE06-D3(BJ)": [-7.6, -7.9, -8.1, -8.2], "ωB97M-V": [-7.5, -7.8, -8.0, -8.2], "spread": [0.5, 0.4, 0.4, 0.3]}}, "reactions": [{"equation": "Ru(EtCp)* + H₂ → RuH(EtCp)* + H*, with that H on an atom that held the fragment", "note": "By r²SCAN+rVV10 at 250 °C its product mostly falls back, so its rate rests on the assumed further step, and would be higher if that is quicker.", "vibrations": "calculated", "over_its_transition_state_from_the_bound_molecule": {"log10_prefactor_per_second_at_250_C": 11.7, "arrhenius_activation_energy_eV_at_250_C": {"r²SCAN+rVV10": 0.57, "rev-vdW-DF2": 0.62, "optB88-vdW": 0.69, "HSE06-D3(BJ)": 0.51, "ωB97M-V": 0.56}, "log10_rate_constant_per_second": {"r²SCAN+rVV10": [4.8, 6.2, 7.0, 7.7], "rev-vdW-DF2": [4.3, 5.7, 6.7, 7.3], "optB88-vdW": [3.5, 5.1, 6.1, 6.9], "HSE06-D3(BJ)": [5.6, 6.8, 7.6, 8.1], "ωB97M-V": [5.0, 6.3, 7.1, 7.7], "spread": [2.1, 1.7, 1.5, 1.2]}}, "log10_reverse_rate_constant_per_second": {"r²SCAN+rVV10": [-1.4, 1.3, 3.1, 4.5], "rev-vdW-DF2": [-0.2, 2.3, 4.0, 5.2], "optB88-vdW": [-0.4, 2.1, 3.8, 5.0], "HSE06-D3(BJ)": [-2.9, 0.1, 2.1, 3.6], "ωB97M-V": [-4.2, -1.0, 1.2, 2.8], "spread": [4.0, 3.3, 2.8, 2.4]}, "log10_rate_of_first_reaching_its_product_per_site_per_second": {"r²SCAN+rVV10": [-2.8, -1.8, -1.1, -0.6], "rev-vdW-DF2": [-3.7, -2.5, -1.7, -1.1], "optB88-vdW": [-4.3, -3.0, -2.1, -1.5], "HSE06-D3(BJ)": [-2.0, -1.1, -0.5, -0.1], "ωB97M-V": [-2.5, -1.6, -0.9, -0.4], "spread": [2.3, 1.9, 1.6, 1.4]}, "log10_rate_per_site_per_second": {"r²SCAN+rVV10": [-2.8, -3.1, -4.2, -5.0], "rev-vdW-DF2": [-4.0, -4.8, -5.7, -6.3], "optB88-vdW": [-4.5, -5.1, -5.9, -6.5], "HSE06-D3(BJ)": [-2.0, -1.5, -2.7, -3.7], "ωB97M-V": [-2.5, -1.6, -2.1, -3.2], "spread": [2.5, 3.6, 3.8, 3.3]}}]}, "notes_on_the_results": {"doubts": ["Every OH bridges two Zr, whereas half of those on the like face of HfO₂ are terminal, so the two differ in their sites as well as their cation."]}, "run_times": ["r²SCAN+rVV10 relaxation, with the learned potential PET-MAD choosing the steps, 9 runs (127 to 144 atoms): 64 to 434 s each on 16 vCPUs (AMD EPYC, Intel Xeon).", "r²SCAN+rVV10 single point, with a search for lower electronic states, 18 runs (127 to 144 atoms): 205 to 1,065 s each on 16 vCPUs (AMD EPYC, Intel Xeon).", "r²SCAN+rVV10 relaxation of a molecule in the DFT code, with the learned potential PET-MAD choosing the steps, 2 runs (2 to 17 atoms): 13 to 35 s each on 8 vCPUs (AMD EPYC, Intel Xeon).", "r²SCAN+rVV10 single point of a molecule in the DFT code, with a search for lower electronic states, 2 runs (2 to 17 atoms): 18 to 93 s each on 8 vCPUs (AMD EPYC, Intel Xeon).", "search for the step's paths with the learned potential PET-MAD and D3(BJ), 2 runs (144 atoms): 3,091 to 5,846 s each on 16 vCPUs (AMD EPYC).", "first guesses at the step's saddles with the learned potential PET-MAD and D3(BJ), 2 runs (144 atoms): 419 to 515 s each on 16 vCPUs (AMD EPYC, Intel Xeon).", "searches for saddles and their ends with a learned potential, and not DFT, 5 runs (144 atoms): 15 to 391 s each on one shared H100.", "turning groups about their bonds, with no energies: 3 s on 4 vCPUs (Intel Xeon).", "checks of the proposed structures with the learned potential PET-MAD and D3(BJ) (144 atoms): 502 s on 8 vCPUs (Intel Xeon).", "r²SCAN+rVV10 search for saddles and their ends in the DFT code, with the learned potential PET-MAD choosing the steps, 2 runs (144 atoms): 765 to 2,564 s each on 32 vCPUs (AMD EPYC).", "r²SCAN+rVV10 search for saddles and their ends in the DFT code, with the learned potential PET-MAD choosing the steps, 2 runs (144 atoms): 861 to 1,598 s each on 16 vCPUs (AMD EPYC).", "anneals by molecular dynamics, and relaxations with a learned potential, and not DFT, 2 runs (127 to 144 atoms): 60 to 63 s each on one shared H100.", "rev-vdW-DF2 single point of a molecule in the DFT code, with a search for lower electronic states, 2 runs (2 to 17 atoms): 10 to 35 s each on 8 vCPUs (AMD EPYC, Intel Xeon).", "optB88-vdW single point of a molecule in the DFT code, with a search for lower electronic states, 2 runs (2 to 17 atoms): 10 to 23 s each on 8 vCPUs (AMD EPYC).", "HSE06-D3(BJ) single point of a molecule in the DFT code, with a search for lower electronic states, 2 runs (2 to 17 atoms): 9 to 71 s each on 8 vCPUs (AMD EPYC, Intel Xeon).", "ωB97M-V single point of a molecule in the DFT code, with a search for lower electronic states, 2 runs (2 to 17 atoms): 25 to 181 s each on 8 vCPUs (AMD EPYC, Intel Xeon).", "rev-vdW-DF2 single point, with a search for lower electronic states (142 atoms): 71 s on 16 vCPUs (AMD EPYC).", "optB88-vdW single point, with a search for lower electronic states (142 atoms): 121 s on 16 vCPUs (AMD EPYC).", "HSE06-D3(BJ) single point, with a search for lower electronic states (142 atoms): 770 s on 16 vCPUs (AMD EPYC).", "ωB97M-V single point, with a search for lower electronic states (142 atoms): 3,145 s on 16 vCPUs (AMD EPYC).", "rev-vdW-DF2 single points on 5 structures in the DFT code, with a search for lower electronic states (144 atoms): 430 s on 16 vCPUs (AMD EPYC).", "optB88-vdW single points on 5 structures in the DFT code, with a search for lower electronic states (144 atoms): 343 s on 16 vCPUs (AMD EPYC).", "HSE06-D3(BJ) single points on 5 structures in the DFT code, with a search for lower electronic states (144 atoms): 4,689 s on 16 vCPUs (Intel Xeon).", "a run of the DFT code that needed more memory (144 atoms): 3,846 s on 16 vCPUs (AMD EPYC).", "ωB97M-V single points on 5 structures in the DFT code, with a search for lower electronic states (144 atoms): 4,855 s on 32 vCPUs (AMD EPYC).", "rev-vdW-DF2 single points on 3 structures in the DFT code, with a search for lower electronic states (144 atoms): 640 s on 16 vCPUs (Intel Xeon).", "optB88-vdW single points on 3 structures in the DFT code, with a search for lower electronic states (144 atoms): 1,010 s on 16 vCPUs (Intel Xeon).", "HSE06-D3(BJ) single points on 3 structures in the DFT code, with a search for lower electronic states (144 atoms): 4,758 s on 16 vCPUs (Intel Xeon).", "ωB97M-V single points on 3 structures in the DFT code, with a search for lower electronic states (144 atoms): 7,344 s on 16 vCPUs (AMD EPYC).", "r²SCAN+rVV10 force constants by finite differences in the DFT code, 4 runs (142 to 144 atoms): 119 to 498 s each on 16 vCPUs (AMD EPYC, Intel Xeon).", "r²SCAN+rVV10 force constants by finite differences in the DFT code (2 atoms): 25 s on 8 vCPUs (AMD EPYC)."]}